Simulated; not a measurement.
{"material": "amorphous Si₆₄Ca₂₃Zr₁₃ oxynitride with 44% N", "family": "silicate glasses and oxynitrides", "design": {"base": "Si", "second": "Ca", "second_percent": 23, "third": "Zr", "third_percent": 13, "fourth": null, "fourth_percent": 0, "nitrogen": 44}, "nominal_atomic_percent": {"Ca": 9.38, "N": 26.05, "O": 33.15, "Si": 26.11, "Zr": 5.3}, "method": "One cell of this glass, which learned potentials quenched from the melt and DFT then relaxed. One cell's values scatter about the glass's. Springs kept the hot anions from pairing. So fast a quench leaves more disorder than a real glass has, and the composition may really crystallise or unmix. VASP then calculated the cells in r²SCAN+rVV10 at one k-point, without spin. A cell counts as relaxed if no force is over 0.15 eV/Å. A learned potential proposes how the ions follow a strain or a field, and directions in which it slides are pinned. That can leave one cell's modulus a fifth too high. The moduli are Voigt's averages, an upper bound. Neighbours are counted within 1.32 times the cation's usual distance to its three nearest anions, and their means are over the cations. The mean bond length averages each kind of bond's median. The formation energy is from the elements' crystals and molecules, whose runs had their own cutoff and k-meshes, with no correction. The electrons' responses are plain r²SCAN's. The spectrum is of independent electrons on a finer mesh, with the empty bands raised by HSE06's shift. Tauc's line is fitted where α is 30,000 to 200,000 per cm, and no gap is given where it ends well below the cells' lowest transitions. The index is at 633 nm, from ε∞ in a finite field, with that spectrum's dispersion.", "check_against_measurements": {"summary": "Against measurements on dense films and bulk glasses of oxides and oxynitrides, this method's mean error, and its root-mean-square error in a change, were: density 1% low and 5% (45 cases); Young's modulus 18% low and 21% (29 cases); index 1% high and 3% (34 cases); dielectric constant κ 3% low and 37% (76 cases); Tauc gap 13% low and 23% (31 cases, and 1 with no value). Over amorphous materials of all sorts, they were 1% high and 2% for 50 bond lengths, and 1% high and 13% for 53 coordination numbers. No formation energy or thermal conductivity was compared.", "properties": {"density": {"bar": "met", "least_change_taken_as_resolved": "12%"}, "Young's modulus": {"bar": "missed, with an error in a change of 21% (23% among films), against a bar of 11% and 64% for predicting no change", "least_change_taken_as_resolved": "26%"}, "refractive index": {"bar": "missed, with an error in a change of 4.1% among films, against a bar of 3.5% and 19% for predicting no change", "least_change_taken_as_resolved": "7%"}, "dielectric constant κ": {"bar": "missed, with an error in a change of 37% (45% among films), against a bar of 15% and 90% for predicting no change", "least_change_taken_as_resolved": "45%"}, "Tauc gap": {"bar": "missed, with an error in a change of 23%, against a bar of 9% and 39% for predicting no change", "least_change_taken_as_resolved": "26%"}, "mean bond length": {"bar": "missed, with an error in a change of 2.7% among films, against a bar of 2% and 22% for predicting no change", "least_change_taken_as_resolved": "4%"}, "mean coordination number": {"bar": "missed, with an error in a change of 13% (15% among films), against a bar of 10% and 69% for predicting no change", "least_change_taken_as_resolved": "17%"}}}, "atoms_in_the_cell": {"Ca": 9, "N": 26, "O": 34, "Si": 27, "Zr": 5}, "density_g_per_cm3": 3.212, "youngs_modulus_gpa": 136.572, "mean_coordination": 4.78, "mean_bond_length_angstrom": 1.997, "formation_energy_ev_per_atom": -2.322, "bulk_modulus_gpa": 100.869, "shear_modulus_gpa": 53.585, "failures": [], "structure_from_the_learned_potential": {"cubic_cell_side_angstrom": 10.885, "positions_angstrom": {"Ca": [[1.583, 3.711, 9.665], [6.088, 10.223, 6.213], [5.289, 9.077, 0.153], [1.848, 7.846, 0.561], [8.699, 9.074, 1.631], [1.819, 0.269, 5.441], [0.101, 10.707, 10.094], [5.181, 2.767, 4.611], [4.762, 6.592, 5.504]], "N": [[6.971, 3.726, 2.204], [4.646, 5.267, 1.835], [2.072, 6.054, 2.467], [9.518, 4.448, 6.103], [10.611, 2.556, 2.294], [1.903, 3.662, 1.462], [6.515, 7.729, 9.314], [6.481, 7.373, 1.289], [6.71, 4.972, 10.597], [6.309, 0.583, 4.178], [8.979, 1.828, 4.469], [7.826, 2.193, 10.501], [3.487, 2.127, 9.198], [4.861, 3.088, 0.331], [6.98, 0.444, 8.324], [8.554, 9.756, 4.267], [3.763, 10.232, 4.511], [9.08, 5.159, 3.376], [5.055, 1.724, 6.728], [2.268, 7.706, 4.831], [8.397, 10.189, 10.349], [0.524, 5.421, 4.438], [4.434, 7.684, 3.363], [10.408, 5.671, 8.986], [1.978, 0.792, 1.404], [8.651, 7.097, 10.552]], "O": [[2.214, 9.827, 9.772], [0.088, 6.39, 0.751], [4.73, 10.36, 1.948], [6.1, 3.164, 8.735], [2.623, 5.475, 10.807], [0.367, 3.579, 7.732], [1.915, 6.88, 9.081], [7.715, 2.433, 6.768], [2.136, 9.188, 2.596], [0.365, 0.212, 3.52], [8.641, 9.056, 6.972], [3.958, 4.729, 9.025], [5.898, 8.072, 6.642], [4.27, 1.683, 2.9], [9.314, 7.219, 5.183], [0.716, 2.308, 4.85], [2.131, 8.93, 7.188], [0.362, 2.08, 10.606], [4.176, 6.81, 7.996], [9.527, 4.434, 0.535], [2.665, 2.669, 6.54], [4.496, 9.397, 8.416], [8.292, 0.66, 2.217], [7.178, 3.937, 4.836], [2.771, 0.313, 7.496], [5.787, 0.423, 10.747], [6.366, 6.01, 3.692], [0.068, 9.19, 5.652], [0.056, 9.676, 1.232], [10.607, 8.406, 8.965], [0.608, 6.847, 6.871], [3.977, 7.448, 10.487], [2.945, 5.046, 5.063], [8.522, 4.044, 8.627]], "Si": [[3.445, 6.298, 9.487], [1.056, 2.216, 1.191], [6.994, 6.725, 10.682], [5.429, 6.741, 2.45], [9.766, 5.708, 4.832], [7.442, 4.807, 3.422], [7.263, 0.557, 9.979], [0.438, 7.034, 8.507], [9.782, 5.877, 10.64], [2.97, 5.024, 1.451], [4.565, 3.331, 9.576], [4.829, 0.171, 3.435], [9.869, 4.471, 7.866], [6.458, 1.83, 7.617], [2.065, 6.132, 4.135], [7.951, 0.389, 3.838], [5.318, 7.952, 8.135], [3.266, 8.771, 3.777], [5.801, 4.262, 1.07], [9.268, 8.868, 5.485], [7.417, 3.652, 9.725], [10.547, 1.712, 3.753], [2.906, 9.783, 8.348], [1.138, 10.424, 2.172], [1.246, 8.149, 6.104], [8.436, 3.114, 5.525], [3.584, 1.751, 7.557]], "Zr": [[8.584, 2.557, 1.47], [4.117, 1.186, 0.869], [8.453, 8.683, 8.998], [0.158, 4.895, 2.217], [1.243, 3.906, 5.882]]}}, "structure_relaxed_by_dft": {"cubic_cell_side_angstrom": 10.869, "positions_angstrom": {"Ca": [[1.561, 3.736, 9.675], [6.285, 10.173, 6.169], [5.291, 9.086, 0.151], [1.841, 7.834, 0.562], [8.658, 9.079, 1.662], [1.841, 0.317, 5.423], [0.106, 10.703, 10.128], [5.02, 2.795, 4.712], [4.79, 6.599, 5.479]], "N": [[6.963, 3.712, 2.179], [4.645, 5.267, 1.814], [2.062, 6.039, 2.45], [9.464, 4.448, 6.106], [10.603, 2.56, 2.295], [1.917, 3.646, 1.432], [6.496, 7.743, 9.292], [6.474, 7.365, 1.275], [6.694, 4.959, 10.554], [6.302, 0.639, 4.182], [8.961, 1.83, 4.462], [7.821, 2.178, 10.489], [3.433, 2.176, 9.138], [4.84, 3.078, 0.321], [7.039, 0.389, 8.329], [8.514, 9.755, 4.266], [3.765, 10.221, 4.512], [9.066, 5.095, 3.392], [5.069, 1.628, 6.752], [2.271, 7.691, 4.829], [8.368, 10.165, 10.407], [0.538, 5.402, 4.437], [4.43, 7.668, 3.356], [10.406, 5.65, 8.979], [1.949, 0.775, 1.384], [8.624, 7.084, 10.5]], "O": [[2.197, 9.794, 9.787], [0.074, 6.385, 0.761], [4.766, 10.383, 1.96], [6.1, 3.109, 8.728], [2.631, 5.481, 10.775], [0.411, 3.596, 7.696], [1.912, 6.874, 9.049], [7.704, 2.386, 6.763], [2.142, 9.173, 2.592], [0.362, 0.217, 3.519], [8.609, 9.038, 6.937], [3.999, 4.748, 9.008], [5.891, 8.082, 6.625], [4.227, 1.698, 2.935], [9.31, 7.206, 5.13], [0.692, 2.314, 4.862], [2.104, 8.906, 7.195], [0.334, 2.09, 10.588], [4.159, 6.822, 7.962], [9.499, 4.431, 0.533], [2.742, 2.591, 6.38], [4.47, 9.409, 8.401], [8.288, 0.662, 2.21], [7.117, 3.901, 4.837], [2.7, 0.317, 7.511], [5.736, 0.445, 10.691], [6.368, 5.997, 3.677], [0.062, 9.18, 5.629], [0.04, 9.628, 1.256], [10.568, 8.393, 8.949], [0.582, 6.832, 6.848], [3.972, 7.464, 10.461], [2.992, 5.03, 5.021], [8.542, 3.991, 8.619]], "Si": [[3.446, 6.302, 9.459], [1.049, 2.212, 1.188], [6.973, 6.717, 10.646], [5.427, 6.734, 2.438], [9.758, 5.679, 4.83], [7.417, 4.767, 3.422], [7.256, 0.548, 9.994], [0.43, 7.025, 8.49], [9.757, 5.877, 10.62], [2.972, 5.016, 1.436], [4.554, 3.325, 9.549], [4.832, 0.193, 3.462], [9.87, 4.461, 7.848], [6.468, 1.765, 7.627], [2.081, 6.123, 4.115], [7.93, 0.418, 3.828], [5.297, 7.971, 8.118], [3.273, 8.764, 3.78], [5.792, 4.252, 1.052], [9.259, 8.851, 5.455], [7.417, 3.634, 9.709], [10.524, 1.718, 3.753], [2.875, 9.77, 8.349], [1.126, 10.397, 2.179], [1.241, 8.137, 6.089], [8.397, 3.101, 5.524], [3.58, 1.718, 7.529]], "Zr": [[8.579, 2.563, 1.458], [4.095, 1.197, 0.9], [8.427, 8.713, 8.989], [0.159, 4.887, 2.22], [1.306, 3.895, 5.86]]}}, "run_times": ["melt and quench on the learned potential PET-MAD-S 1.6 (with VASP's single points, to correct its pressure), 6 runs (98 to 101 atoms): 5,344 to 6,973 s each on 4 vCPUs (AMD EPYC).", "r²SCAN+rVV10 relaxation in VASP, 6 runs (98 to 101 atoms): 351 to 824 s each on 16 vCPUs (AMD EPYC, Intel Xeon).", "r²SCAN response to a field in VASP, 4 runs (98 to 101 atoms): 1,060 to 2,500 s each on 16 vCPUs (AMD EPYC, Intel Xeon).", "r²SCAN+rVV10 force constants in VASP, 4 runs (98 to 101 atoms): 576 to 639 s each on 16 vCPUs (AMD EPYC, Intel Xeon).", "r²SCAN+rVV10 elastic constants in VASP, 6 runs (98 to 101 atoms): 654 to 1,136 s each on 16 vCPUs (AMD EPYC, Intel Xeon).", "HSE06 levels in VASP, 4 runs (98 to 101 atoms): 172 to 240 s each on 16 vCPUs (AMD EPYC).", "r²SCAN optical spectrum in VASP, 4 runs (98 to 101 atoms): 541 to 774 s each on 16 vCPUs (AMD EPYC, Intel Xeon)."]}